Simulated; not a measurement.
{"formula": "YPt2GaGe", "space_group": "P4/nmm", "property": "electric field gradients and quadrupole couplings", "method": {"name": "r²SCAN", "program": "dft", "known_error": "These runs use's own PAW data, which differ from the ground state's."}, "notes": ["The gradients are for atoms at rest. Vzz is the tensor's principal value of largest size. A coupling is the size of eQVzz/h, for the isotope's tabulated quadrupole moment Q (Stone, IAEA, INDC(NDS)-0833, 2021). A site's number counts its element's sites in the structure's order.", "Spin–orbit coupling is left out, which can move the gradients at and beside Pt. In our tests it moved some heavy elements' by next to nothing, and Bi's in Bi₂Se₃ by over half."], "caution": "Some of these results are doubtful; see the notes after them.", "structure": {"origin_choice": 2, "cell": {"a": 4.186, "c": 10.444}, "sites": [["Y", "2c", 0.25, 0.25, 0.253], ["Pt", "2a", 0.75, 0.25, 0], ["Pt", "2c", 0.25, 0.25, 0.6364], ["Ga", "2b", 0.75, 0.25, 0.5], ["Ge", "2c", 0.25, 0.25, 0.8654]], "relaxed_in": "r²SCAN", "starting_structure": "a calculated one from the Open Quantum Materials Database"}, "values": {"sites": {"Y": {"Vzz_1e21_V_per_m2": 3.85, "asymmetry": 0.0}, "Pt1": {"Vzz_1e21_V_per_m2": -0.39, "asymmetry": 0.0, "Vzz_axis": "along c"}, "Pt2": {"Vzz_1e21_V_per_m2": 3.51, "asymmetry": 0.0, "Vzz_axis": "along c (towards a neighbouring Ge)"}, "Ga": {"Vzz_1e21_V_per_m2": -2.03, "asymmetry": 0.0, "isotope": "69Ga", "quadrupole_coupling_size_MHz": 8.38, "highest_NQR_line_MHz": 4.19}, "Ge": {"Vzz_1e21_V_per_m2": -3.22, "asymmetry": 0.0, "isotope": "73Ge", "quadrupole_coupling_size_MHz": 15.3, "highest_NQR_line_MHz": 2.54}}}, "ground_state": {"method": "r²SCAN", "program": "dft", "energy_above_hull_meV_per_atom": 16, "magnetic_order": "none"}, "notes_on_the_results": {"notes": ["At Pt1, a coarser mesh of k-points changes the gradient by 15%.", "At Pt2, a coarser mesh of k-points changes the gradient by 9%.", "By Löwdin's projections in the DFT code, Pt1's d orbitals hold 9.01 electrons, and dxy + dx²−y² − (dxz + dyz)/2 − dz² is −0.02, with z along the axis of Vzz; Pt2's d orbitals hold 8.99 electrons, and dxy + dx²−y² − (dxz + dyz)/2 − dz² is +0.04, with z along the axis of Vzz. These counts move charge from anions to cations, so they compare only between sites with like neighbours, and to about 0.03 electron. A positive imbalance makes Vzz more positive, but uneven p orbitals, which aren't counted, often outweigh it.", "The gradient at Pt1 and Pt2 is what is left of large parts that cancel.", "At Y, Ga and Ge, a coarser mesh of k-points may change the gradient by up to a quarter, or by 0.04 × 10²¹ V/m² where it is small.", "We haven't compared a gradient at Pt1 and Pt2 with measurement, so the known error doesn't cover it."]}, "run_times": {"this_property": ["r²SCAN single point with electric field gradients (10 atoms, 2,250 k-points): 65 s on 4 vCPUs (Intel Xeon).", "r²SCAN single point with electric field gradients on a coarser k-mesh as a check (10 atoms, 968 k-points): 77 s on 4 vCPUs (Intel Xeon).", "r²SCAN single point (10 atoms, 486 k-points): 35 s on 4 vCPUs (AMD EPYC).", "Together these used 12 vCPU-minutes."]}}